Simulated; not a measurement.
{"formula": "BaO", "space_group": "Fm-3m", "property": "the electronic and static permittivities, Born charges and optical vibrations at Γ", "method": {"name": "the dielectric response, starting from the crystal as relaxed in r²SCAN0", "program": "our DFT code", "run_in": "r²SCAN0", "as_run": ["Our DFT code calculated the response to a field and the vibrations at Γ by perturbation theory in r²SCAN0, for the relaxed crystal."], "by_quantity": ["birefringence: r²SCAN0, of the electrons alone, at long wavelengths; in size", "refractive index: r²SCAN0, of the electrons alone, at long wavelengths"], "in_general": "Perturbation theory gives the electronic permittivity and, except in most magnets, the Born charges. Where it can't take the ground state's functional, another stands in. Harmonic vibrations give the ions' part. Against measurements, r²SCAN's electronic permittivity was typically 5% off (HSE06's 2%), at worst 31% high or 66% low, and the top frequency 3%. Across 120 crystals, r²SCAN's static permittivity was typically 4% off below 20, and 21% above. Our DFT code gives the electrons' response and force constants. A repeat uses VASP. Our own scripts take slopes where runs give only forces or Berry phases, impose symmetry and sum rules, find the modes, and apply Gonze and Lee's formulas."}, "notes": ["Our DFT code calculated the response to a field and the vibrations at Γ by perturbation theory in r²SCAN0, for the relaxed crystal."], "structure": {"cell": {"a": 5.521}, "sites": [["Ba", "4a", 0, 0, 0], ["O", "4b", 0.5, 0.5, 0.5]], "relaxed_in": "r²SCAN0", "starting_structure": "a measured one from the Crystallography Open Database"}, "values": {"electronic_permittivity": 3.52, "static_permittivity": 44.2, "refractive_index": 1.875, "birefringence": 0, "lowest_optical_vibration_at_Γ_in_cm⁻¹": 119, "highest_vibration_at_Γ_without_the_longitudinal_shift_in_cm⁻¹": 119, "highest_vibration_at_Γ_with_the_longitudinal_shift_in_cm⁻¹": 422}, "notes_on_the_results": {"notes": ["Electronic permittivity ε∞, with the ions held: 3.52. Well below the gap and above the vibrations, the mean gives a refractive index of 1.875.", "Born charges in e, as means over directions: Ba +2.65, O −2.65.", "Static permittivity, with the ions free and the cell held: 44.2. The ions' part comes from the vibration at 119 cm⁻¹, whose kinetic energy is 90% O and 10% Ba.", "Optical vibrations at Γ, without the longitudinal shift, in cm⁻¹: 119* (×3). Those marked * are infrared-active. With the field that a long polar wave brings, the highest frequency in any direction is 422 cm⁻¹."]}, "run_times": {"this_calculation": ["Our DFT code, r²SCAN0 DFPT Γ-point phonons with their ground state (2 atoms, 7×7×7 k-mesh): 24 s on 16 vCPUs (Intel Xeon).", "Our DFT code, r²SCAN0 single point (2 atoms, 5×5×5 k-mesh): 3 s on 16 vCPUs (Intel Xeon).", "Our DFT code, r²SCAN0 DFPT permittivity and Born charges with their ground state (2 atoms, 5×5×5 k-mesh): 9 s on 16 vCPUs (Intel Xeon).", "Together these used 9.6 vCPU-minutes."]}}